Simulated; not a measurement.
{"formula": "Ti4ZnInC2", "space_group": "P-6m2", "property": "orbital make-up of the electronic states", "method": {"name": "r²SCAN, with Löwdin's projections of the states", "program": "our DFT code", "known_error": "In our tests on 61 crystals, our DFT code and VASP agreed within 0.05 eV on a centre and 1 point on a share nine times in ten, but another choice of orbitals often changes a share by 10 to 60% of itself, and typically moves a centre by 0.1 eV, or by 0.3 for an early metal's d and 0.7 for a metal's p."}, "notes": ["Our DFT code projects the states on free atoms' orbitals, made orthogonal by Löwdin's method, and our own script averages over energy, so counts and shares are approximate.", "A shell's centre is the mean energy of the middle 80% of its filled states, over all its element's atoms, and its marks are the means around their 10% and 90% points. Its count includes its share of the bonds, so a formally empty shell has one too.", "In our tests against measurement (in arXiv:1505.05245 and arXiv:2007.11150), r²SCAN put the d states of Zn and Cd 1.6 to 3.2 eV too high.", "Energies are from the Fermi level, and states are counted down to −17 eV. A shell may have gaps between its marks, so its centre is a mean and needn't be a level. Weight in a distant band can pull a mark far out, and the centre too.", "Densities of states are of both spins, and are converged to about 5%, except beside narrow peaks and in dips. Those at the Fermi level are averaged over about 0.1 eV, so beside a steep edge they take in its tail.", "The rest of the states lies in shells that aren't named, such as most elements' outer s, or in no orbital, as between the atoms. Most metals' empty p shells aren't projected on, so their neighbours' counts and shares take in part of that weight.", "These states are calculated without spin–orbit coupling, which would split In 5p."], "values": {"filled_shells": {"Ti 3d": {"electrons_per_atom": 2.8, "centre_eV": -2.11, "lower_mark_eV": -6.2, "upper_mark_eV": -0.3}, "Zn 3d": {"electrons_per_atom": 10.0, "centre_eV": -6.76, "lower_mark_eV": -7.0, "upper_mark_eV": -6.6}, "In 5s": {"electrons_per_atom": 1.2, "centre_eV": -5.48, "lower_mark_eV": -8.7, "upper_mark_eV": -1.8}, "In 5p": {"electrons_per_atom": 2.4, "centre_eV": -2.89, "lower_mark_eV": null, "upper_mark_eV": -0.8}, "C 2p": {"electrons_per_atom": 3.4, "centre_eV": -3.41, "lower_mark_eV": -4.8, "upper_mark_eV": -2.4}}, "states_at_the_fermi_level_per_eV_per_atom": 0.48, "mean_states_per_eV_per_atom_in_ranges_from_the_fermi_level": {"−1.5 to 0 eV": 0.65, "−0.3 to 0 eV": 0.7, "0 to 0.3 eV": 0.42, "0 to 1.5 eV": 0.5}, "shares_at_the_fermi_level_percent": {"Ti 3d": 79, "In 5p": 4, "C 2p": 3, "In 5s": 1, "the rest": 13}, "states_at_the_fermi_level_per_eV_per_atom_of_its_element": {"Ti 3d": 0.76, "Zn 3d": 0.016, "In 5s": 0.031, "In 5p": 0.15, "C 2p": 0.06}}, "structure": {"cell": {"a": 3.09, "c": 13.902}, "sites": [["Ti", "2g", 0, 0, 0.3247], ["Ti", "2h", "1/3", "2/3", 0.1617], ["Zn", "1a", 0, 0, 0], ["In", "1d", "1/3", "2/3", 0.5], ["C", "2i", "2/3", "1/3", 0.2441]], "relaxed_in": "r²SCAN", "starting_structure": "a calculated one from the Open Quantum Materials Database"}, "ground_state": {"method": "r²SCAN", "program": "our DFT code", "energy_above_hull_meV_per_atom": 39, "magnetic_order": "none"}, "notes_on_the_results": {"notes": ["Part of In 5p lies far down, among the s bands, which pull its lower mark down to −7.3 eV, so that isn't given as a value.", "Within 1.5 eV of the Fermi level the density of states, per eV and atom and averaged over about 0.1 eV, is highest (0.92) at −0.75 eV. It stays above half of that from −1.38 to +0.08 eV. Within 1.5 eV of the Fermi level it is lowest (0.30) at the lower end of that range."]}, "run_times": {"this_property": ["Our DFT code, r²SCAN single point with density of states (8 atoms, 507 k-points, 2,880-point k-mesh for the density of states): 50 s on 4 vCPUs (AMD EPYC)."]}}